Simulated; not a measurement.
{"formula": "Li3PmBi2S6", "space_group": "C2/m", "property": "refractive index and optical absorption", "method": {"name": "r²SCAN by independent particles, moved to HSE06's gap, without excitons, local fields, phonons or spin–orbit coupling", "program": "our DFT code", "known_error": "We have no test with 4f electrons held in the core, and in our tests on 54 other crystals with direct gaps over 1.2 eV, it missed the refractive index measured below the gap by 3% on average."}, "notes": ["If p, d or f levels of Bi form a band edge, spin–orbit coupling mixes them, which can brighten a weak or forbidden transition, though not one that parity forbids, and can shrink the spread between polarisations. The 4f electrons of Pm are held in the core, so every transition from or to them is missing, and the real crystal can absorb light below these onsets.", "The onsets share the error of HSE06's gap. In our tests on 56 compounds of Tl, Pb or Bi, HSE06 without spin–orbit coupling missed the measured gap by 0.5 eV on average, and was usually too wide.", "Coordinates of k are in the reciprocal axes of the conventional cell.", "The remaining notes are on the crystal's structure and ground state.", "Pm is calculated as trivalent, with its 4f electrons held in the core, so their moment and levels are left out. Its PAW file is pslibrary's, regenerated with an added f projector that was set by agreement with VASP.", "Without spin–orbit coupling, the gap in r²SCAN of a compound of Pb, Bi or Po can be far wider than the real one, as it is in PbTe and Bi₂Te₃.", "With spin–orbit coupling a gap in r²SCAN is usually too narrow, so it needn't be nearer the real one than the gap without.", "The ground state's values with spin–orbit coupling are our DFT code's without it, plus the changes that VASP finds in r²SCAN, since our DFT code can't add it with our PAW files that hold 4f electrons in the core."], "caution": "Some of these results are doubtful; see the notes after them.", "values": {"refractive_index_at_long_wavelengths": 2.79, "electronic_permittivity": 7.81, "refractive_index_at_589_nm": 3.06, "refractive_index_at_589_nm_by_polarisation": {"perpendicular to the ab plane": 2.94, "along a": 3.11, "along b": 3.13}, "birefringence_at_long_wavelengths": 0.133, "birefringence_at_589_nm": 0.182, "abbe_number": 8.4, "onset_of_direct_absorption_at_1_per_μm_eV": 3.12, "onset_above_band_gap_eV": 0.42, "onset_of_direct_absorption_at_10_per_μm_eV": 3.33, "direct_absorption_at_589_nm_per_μm": 0, "efficiency_of_an_ideal_solar_cell_0.5_μm_thick_by_direct_absorption_percent": 3.0}, "structure": {"cell": {"a": 6.906, "b": 11.996, "c": 6.677, "beta": 109.88}, "sites": [["Li", "2a", 0, 0, 0], ["Li", "4g", 0, 0.3192, 0], ["Pm", "2d", 0, 0.5, 0.5], ["Bi", "4h", 0, 0.1653, 0.5], ["S", "4i", 0.2499, 0, 0.7581], ["S", "8j", 0.2478, 0.1666, 0.241]], "relaxed_in": "r²SCAN", "starting_structure": "a calculated one from the Alexandria database"}, "ground_state": {"method": "r²SCAN", "program": "our DFT code", "energy_above_hull_meV_per_atom": 0, "magnetic_order_without_4f_moments": "none"}, "notes_on_the_results": {"notes": ["Every transition is moved up by 0.30 eV, which makes the least direct gap 2.90 eV, as in HSE06. The band gap in HSE06 is 2.71 eV, and without phonons nothing is absorbed between the two.", "The transition across r²SCAN's least direct gap, at the zone-boundary point k = (0, 1, 0), is forbidden or nearly so: its Kane energy 2|p|²/m is under 0.01 eV. The first transition at that point whose mean Kane energy is 1 eV or more lies 0.45 eV higher.", "Some polarisation reaches 1 per μm at 3.10 eV, and at 3.22 eV all of them do, a spread of 0.12 eV. The first polarisation lies along b and the last at 10° from a, 90° apart.", "Up to 10 eV, the mean ε₂, smoothed by 0.1 eV, has peaks of 20 at 4.5 eV and 6.5 at 7.0 eV.", "Sunlight (AM1.5G) offers 3.9 mA/cm² above the band gap of 2.71 eV, of which a film 500 nm thick on a mirror, with no reflection at its front, absorbs 1.4 by direct transitions. With only the radiative loss of a perfect absorber with that gap, a film's efficiency would be 3.0%.", "Spin–orbit coupling, which is left out, narrows the least direct gap by an estimated 0.48 eV, and may move the onsets by as much. The Abbe number would be lower, with the edge so near to blue light. A solar cell's efficiency could be far from this one.", "The remaining notes are on the crystal's structure and ground state.", "The ground state's band edges weren't searched for again with spin–orbit coupling, so its gap with that may be too wide."]}, "run_times": {"this_property": ["Our DFT code, HSE06 single point with band energies (12 atoms, 36 k-points, bands at 5 k-points): 1.9 min on 16 vCPUs (Intel Xeon).", "Our DFT code, r²SCAN single point with independent-particle optics (12 atoms, 80 k-points, 98 bands, k·p interpolation between the k-points): 68 s on 4 vCPUs (Intel Xeon).", "Our DFT code, r²SCAN single point with independent-particle optics (12 atoms, 80 k-points, 1 k-point for the optics, 28 empty bands): 21 s on 4 vCPUs (Intel Xeon).", "Together these used 36 vCPU-minutes."]}}